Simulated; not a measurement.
{"formula": "ScHfIn2", "space_group": "P4/mmm", "property": "magnetic moments under pressure", "method": {"name": "r²SCAN, from cells of slightly less and more volume with the shape and atoms relaxed, at 0 K", "program": "dft", "known_error": "In our tests of r²SCAN on three strongly magnetic metals, the net moment's fall with pressure was within 12% of the measured one in two of them, but three times too small in YFe₂, and in 29 crystals whose d ln m/d ln V was 1 or more, another meta-GGA found no magnetic order in half, and typically differed by a factor of two in the rest."}, "notes": ["The values leave out spin–orbit coupling.", "The remaining notes are on the crystal's structure and ground state.", "r²SCAN can give a metal moments that are too large, or that the real one lacks, and can choose the wrong order."], "caution": "The crystal's structure or ground state is in some doubt; see the notes after the results.", "values": {"log_moment_slope_with_log_volume": 0.83, "hydrostatic_bulk_modulus_GPa": 87.3}, "structure": {"cell": {"a": 3.136, "c": 8.844}, "sites": [["Sc", "1a", 0, 0, 0], ["Hf", "1b", 0, 0, 0.5], ["In", "2h", 0.5, 0.5, 0.2515]], "relaxed_in": "r²SCAN", "starting_structure": "a calculated one from the Alexandria database"}, "ground_state": {"method": "r²SCAN", "program": "dft", "energy_above_hull_meV_per_atom": 1, "magnetic_order": "antiferromagnetic", "kind_of_order_is_decided_in_this_method": false}, "notes_on_the_results": {"notes": ["With 2% less and more volume (steps of 0.02 in ln V), and the shape and atoms relaxed, in the same magnetic order, the pressure changes by +1.82 and −1.67 GPa, which is a bulk modulus of 87.3 GPa. Each 1% of volume changes a by 0.34% and c by 0.32%.", "The integral of the spin density's size, which is 0.17 μB per atom, changes by −1.65% when squeezed and by +1.67% when stretched, so d ln m/d ln V is 0.83.", "The remaining notes are on the crystal's structure and ground state.", "The magnetic order is undecided, since the lowest states are too close to rank with confidence."]}, "run_times": {"this_property": ["r²SCAN relaxation in a fixed cell, 5 runs (8 atoms, 484 k-points, spin-polarised): from 16 s (1 step) to 25 s (3 steps) on 16 vCPUs, summing to 1.7 min."]}}